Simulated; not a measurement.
{"material": "amorphous Ge₃₉Te₃₉Se₂₂", "family": "selector and phase-change alloys", "design": {"base": "Ge", "second": "Te", "second_percent": 39, "third": "Se", "third_percent": 22, "fourth": null, "fourth_percent": 0}, "nominal_atomic_percent": {"Ge": 39.0, "Se": 22.0, "Te": 39.0}, "method": "One cell of this glass, which learned potentials quenched from the melt and DFT then relaxed. One cell's values scatter about the glass's. The melts were cooled under a load, which was chosen to bring six trial glasses near their measured densities. So fast a quench leaves more disorder than a real glass has, and the composition may really crystallise or unmix. VASP then calculated the cells in r²SCAN+rVV10 at one k-point, without spin. A cell counts as relaxed if no force is over 0.15 eV/Å. A learned potential proposes how the ions follow a strain or a field, and directions in which it slides are pinned. That can leave one cell's modulus a fifth too high. The moduli are Voigt's averages, an upper bound. Neighbours are counted within 0.4 Å of the sum of their covalent radii but not across four-membered rings, and their means are over the atoms. The mean bond length averages each kind of bond's median. The formation energy is from the elements' crystals and molecules, whose runs had their own cutoff and k-meshes, with no correction. The electrons' responses are plain r²SCAN's. The spectrum is of independent electrons on a finer mesh, with the empty bands raised by HSE06's shift. Tauc's line is fitted where α is 100,000 to 400,000 per cm. The index is at 1550 nm, from that spectrum alone. The index leaves out the defects' absorption, below the Tauc gap or under 0.25 eV in r²SCAN. A nearly gapless cell's index can be a fifth from the others'.", "check_against_measurements": {"summary": "Against measurements on chalcogenide films and glasses, this method's mean error, and its root-mean-square error in a change, were: density 3% low and 4% (32 cases, and 1 with no value); Young's modulus 14% low and 20% (32 cases); index 7% high and 11% (18 cases); dielectric constant κ 4% high and 24% (8 cases, and 2 with no value); Tauc gap 22% low and 29% (27 cases). Over amorphous materials of all sorts, they were 1% high and 2% for 50 bond lengths, and 1% high and 13% for 53 coordination numbers. Between like materials the Tauc gap did no better than predicting no change. There were too few cases to judge dielectric constant κ. No formation energy or thermal conductivity was compared.", "properties": {"density": {"bar": "met", "least_change_taken_as_resolved": "10%"}, "Young's modulus": {"bar": "missed, with an error in a change of 20%, against a bar of 13% and 44% for predicting no change", "least_change_taken_as_resolved": "22%"}, "refractive index": {"bar": "missed, with an error in a change of 11%, against a bar of 3.5% and 22% for predicting no change", "least_change_taken_as_resolved": "13%"}, "mean bond length": {"bar": "missed, with an error in a change of 2.7% among films, against a bar of 2% and 22% for predicting no change", "least_change_taken_as_resolved": "4%"}, "mean coordination number": {"bar": "missed, with an error in a change of 13% (15% among films), against a bar of 10% and 69% for predicting no change", "least_change_taken_as_resolved": "17%"}}, "failed": {"Tauc gap, between like materials": "an error in a change of 29%, against a bar of 9% and 24% for predicting no change"}}, "atoms_in_the_cell": {"Ge": 39, "Se": 22, "Te": 39}, "density_g_per_cm3": 5.139, "youngs_modulus_gpa": 23.229, "mean_coordination": 2.8, "mean_bond_length_angstrom": 2.599, "formation_energy_ev_per_atom": -0.022, "refractive_index": 3.854, "tauc_gap_ev": 0.624, "bulk_modulus_gpa": 15.926, "shear_modulus_gpa": 9.241, "hse06_gap_between_levels_at_gamma_ev": 0.522, "failures": ["It gave no response to a field. Its ε∞ was very uneven or far too large, as a level in the gap can make it, and is left out."], "structure_from_the_learned_potential": {"cubic_cell_side_angstrom": 14.395, "positions_angstrom": {"Ge": [[0.058, 12.546, 4.769], [9.731, 10.67, 10.303], [13.35, 1.281, 7.658], [5.443, 6.475, 0.684], [5.384, 2.342, 13.609], [12.669, 4.354, 6.435], [10.193, 1.867, 0.249], [6.028, 0.781, 7.233], [4.751, 3.777, 4.982], [8.285, 5.577, 6.512], [4.537, 11.578, 9.194], [8.733, 9.687, 4.197], [2.591, 3.618, 8.063], [13.718, 0.816, 13.811], [1.903, 2.37, 5.861], [8.671, 0.364, 4.557], [3.601, 7.898, 11.362], [9.681, 1.406, 12.155], [5.926, 13.04, 1.537], [4.114, 8.417, 3.479], [14.352, 8.94, 3.001], [2.274, 6.214, 12.732], [3.063, 13.794, 13.783], [3.093, 9.586, 6.145], [13.702, 3.987, 12.763], [13.035, 8.159, 11.652], [10.86, 5.771, 2.622], [9.495, 7.457, 9.757], [2.35, 14.338, 8.321], [7.517, 3.545, 9.946], [1.333, 6.901, 2.168], [7.412, 5.851, 12.353], [12.959, 3.006, 2.23], [6.262, 7.223, 3.681], [11.843, 11.848, 4.718], [10.433, 13.797, 7.106], [0.252, 5.897, 9.673], [4.243, 11.656, 13.153], [12.513, 12.386, 10.845]], "Se": [[5.655, 1.51, 4.97], [8.02, 9.394, 9.363], [11.741, 2.813, 8.305], [4.599, 4.833, 7.025], [13.924, 2.142, 5.444], [12.831, 1.711, 11.828], [5.441, 10.89, 0.676], [3.177, 8.476, 1.346], [2.57, 7.513, 5.064], [0.736, 8.157, 10.081], [6.248, 4.822, 3.462], [3.434, 1.211, 12.377], [11.112, 14.245, 4.544], [0.499, 5.37, 7.362], [12.848, 13.402, 7.677], [1.618, 4.487, 11.102], [2.649, 3.461, 3.884], [9.435, 3.71, 11.337], [11.946, 11.383, 13.121], [4.504, 10.549, 4.487], [0.754, 1.505, 9.177], [7.187, 0.749, 12.437]], "Te": [[10.631, 11.023, 2.41], [0.819, 2.589, 0.56], [9.622, 10.329, 12.979], [4.365, 1.417, 9.089], [7.581, 4.771, 0.321], [3.833, 0.152, 1.798], [10.787, 7.751, 4.607], [10.32, 3.544, 4.146], [2.149, 12.326, 9.921], [0.99, 11.285, 2.628], [5.389, 3.993, 11.452], [0.819, 10.78, 6.724], [7.962, 8.179, 2.011], [5.962, 12.527, 7.171], [7.429, 12.508, 3.606], [8.255, 1.823, 8.108], [10.054, 11.181, 6.548], [2.353, 10.008, 12.488], [10.718, 6.71, 7.213], [11.905, 0.12, 1.144], [9.854, 7.564, 12.647], [4.316, 9.089, 8.419], [7.977, 13.845, 0.105], [8.609, 2.104, 2.435], [7.093, 7.977, 6.023], [12.079, 9.863, 9.569], [3.558, 4.668, 0.01], [2.447, 14.149, 5.711], [12.093, 8.815, 1.601], [5.862, 8.026, 12.906], [0.597, 12.986, 13.497], [12.295, 5.672, 10.651], [7.269, 6.008, 9.039], [0.09, 6.785, 14.105], [13.435, 5.409, 3.483], [11.486, 4.168, 0.216], [13.346, 8.912, 5.484], [9.915, 13.205, 10.239], [6.032, 11.845, 11.279]]}}, "structure_relaxed_by_dft": {"cubic_cell_side_angstrom": 14.556, "positions_angstrom": {"Ge": [[0.043, 12.724, 4.585], [9.912, 10.784, 10.272], [13.563, 1.291, 7.856], [5.212, 6.585, 0.371], [5.408, 2.329, 13.785], [12.846, 4.363, 6.656], [10.308, 1.901, 0.141], [6.107, 0.838, 7.33], [4.813, 3.785, 5.091], [8.53, 5.618, 6.812], [4.624, 11.803, 9.273], [9.065, 9.524, 4.295], [2.744, 3.695, 8.277], [13.806, 0.873, 13.865], [1.967, 2.443, 6.124], [8.862, 0.442, 4.466], [3.425, 8.047, 11.369], [9.81, 1.404, 12.188], [6.06, 13.216, 1.516], [4.319, 8.377, 3.708], [14.509, 8.877, 3.016], [2.188, 6.321, 12.885], [3.086, 13.972, 13.88], [3.058, 9.762, 6.168], [13.706, 4.181, 12.962], [13.166, 8.32, 11.705], [11.293, 5.823, 2.674], [9.504, 7.458, 9.956], [2.424, 0.012, 8.567], [7.555, 3.542, 10.12], [1.232, 6.716, 2.203], [7.478, 5.876, 12.461], [13.032, 2.919, 2.206], [6.434, 7.205, 3.939], [12.005, 11.98, 4.645], [10.64, 14.1, 6.949], [0.247, 5.913, 9.836], [4.259, 11.814, 13.28], [12.7, 12.479, 10.858]], "Se": [[5.834, 1.594, 5.041], [8.131, 9.437, 9.522], [11.94, 2.838, 8.5], [4.734, 4.837, 7.154], [14.131, 2.236, 5.678], [12.803, 1.879, 11.962], [5.462, 11.088, 0.661], [3.727, 8.289, 1.428], [2.637, 7.592, 5.226], [0.795, 8.178, 10.151], [6.02, 4.911, 3.362], [3.408, 1.321, 12.558], [11.324, 14.44, 4.446], [0.568, 5.345, 7.567], [12.989, 13.583, 7.688], [1.508, 4.512, 11.364], [2.674, 3.466, 4.085], [9.521, 3.748, 11.457], [12.275, 11.367, 13.159], [4.497, 10.625, 4.469], [0.756, 1.489, 9.445], [7.208, 0.796, 12.56]], "Te": [[10.73, 10.954, 2.406], [0.665, 2.656, 0.615], [9.91, 10.457, 13.014], [4.536, 1.406, 9.299], [7.485, 5.219, 0.493], [3.895, 0.105, 1.74], [10.956, 7.559, 4.769], [9.897, 3.921, 4.063], [2.226, 12.508, 10.076], [0.878, 11.26, 2.511], [5.43, 4.057, 11.674], [0.776, 10.988, 6.637], [7.967, 8.295, 2.161], [6.041, 12.738, 7.225], [7.618, 12.694, 3.545], [8.355, 1.812, 8.301], [10.107, 11.457, 6.457], [2.358, 10.12, 12.736], [10.882, 6.908, 7.566], [12.003, 0.088, 1.005], [10.088, 7.68, 12.773], [4.33, 9.339, 8.432], [8.076, 14.052, 0.045], [8.625, 2.118, 2.256], [7.289, 7.985, 6.234], [12.266, 9.979, 9.517], [3.417, 4.725, 0.047], [2.504, 14.405, 5.979], [12.322, 8.856, 1.458], [5.861, 8.077, 12.916], [0.583, 13.235, 13.535], [12.421, 5.756, 10.824], [7.288, 6.061, 9.243], [14.549, 6.927, 14.278], [13.784, 5.233, 3.541], [11.47, 4.341, 0.265], [13.483, 9.006, 5.511], [10.064, 13.323, 10.38], [6.086, 11.863, 11.417]]}}, "run_times": ["melt and quench on a learned NEP in LAMMPS, and an anneal on PET-MAD-S 1.6, 6 runs (100 atoms): 1,203 to 1,620 s each on 4 vCPUs (AMD EPYC).", "r²SCAN+rVV10 relaxation in VASP, 6 runs (100 atoms): 661 to 1,460 s each on 16 vCPUs (AMD EPYC, Intel Xeon).", "r²SCAN response to a field in VASP, 3 runs (100 atoms): 2,056 to 4,207 s each on 16 vCPUs (AMD EPYC, Intel Xeon).", "r²SCAN+rVV10 force constants in VASP, 3 runs (100 atoms): 515 to 984 s each on 16 vCPUs (AMD EPYC).", "r²SCAN+rVV10 elastic constants in VASP, 6 runs (100 atoms): 791 to 1,247 s each on 16 vCPUs (AMD EPYC, Intel Xeon).", "HSE06 levels in VASP, 4 runs (100 atoms): 132 to 289 s each on 16 vCPUs (AMD EPYC).", "r²SCAN optical spectrum in VASP, 4 runs (100 atoms): 462 to 930 s each on 16 vCPUs (AMD EPYC, Intel Xeon).", "r²SCAN response to a field in VASP, with no result: 65 s on 16 vCPUs (Intel Xeon)."]}